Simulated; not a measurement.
{"formula": "BaI2", "space_group": "P-62m", "property": "electronic permittivity and Born charges", "method": {"name": "HSE06 perturbation theory, with the ions held, on the structure from r²SCAN+rVV10", "program": "dft", "known_error": "In our tests of HSE06 on 19 crystals without moments, the electronic permittivity was typically 2% from the measured one, and at worst 35% too low."}, "notes": ["The indices and the reflectance, at normal incidence, hold well below the gap and above the vibrations, and the polarisability is by Clausius and Mossotti's relation. A single permittivity is a mean over directions, and the single index and the reflectance follow from the mean electronic permittivity. The principal indices are listed lowest first, and the birefringence is their spread.", "Tensors have x along a and y in the plane of a and b, and a Born tensor is that of the atom at its site's listed position, with a row for each direction of the field. An element's sites are numbered in the structure's order.", "The structure's stability wasn't tested in HSE06.", "The values leave out spin–orbit coupling.", "The remaining notes are on the crystal's structure and ground state.", "The gap of a halide in r²SCAN+rVV10 is typically 25 to 35% too narrow, by our tests.", "With spin–orbit coupling a gap in r²SCAN+rVV10 is usually too narrow, so it needn't be nearer the real one than the gap without."], "structure": {"cell": {"a": 9.151, "c": 5.142}, "sites": [["Ba", "1a", 0, 0, 0], ["Ba", "2d", "1/3", "2/3", 0.5], ["I", "3f", 0.4072, 0, 0], ["I", "3g", 0.7431, 0, 0.5]], "relaxed_in": "r²SCAN+rVV10", "starting_structure": "a calculated one from the Materials Project"}, "values": {"electronic_permittivity": 4.1, "refractive_index": 2.02, "principal_refractive_indices": [2.004, 2.034, 2.034], "birefringence": 0.03, "reflectance_below_the_gap": 0.115, "electronic_polarisability_Å3_per_formula_unit": 15.1, "electronic_permittivity_tensor": [[4.14, 0, 0], [0, 4.14, 0], [0, 0, 4.02]], "born_charges_e": [{"site": "Ba1", "mean": 2.7, "tensor": [[2.57, 0, 0], [0, 2.57, 0], [0, 0, 2.95]]}, {"site": "Ba2", "mean": 2.77, "tensor": [[2.92, 0.03, 0], [-0.03, 2.92, 0], [0, 0, 2.48]]}, {"site": "I1", "mean": -1.41, "tensor": [[-1.18, 0, 0], [0, -1.59, 0], [0, 0, -1.47]]}, {"site": "I2", "mean": -1.34, "tensor": [[-1.54, 0, 0], [0, -1.3, 0], [0, 0, -1.17]]}]}, "ground_state": {"method": "r²SCAN+rVV10", "program": "dft", "energy_above_hull_meV_per_atom": 0, "magnetic_order": "none"}, "run_times": {"this_property": ["HSE06 single point (9 atoms, 12 k-points): 12 s on 16 vCPUs (AMD EPYC).", "HSE06 DFPT permittivity and Born charges with their ground state (9 atoms, 12 k-points, further k-points of its own for the field's response): 68 s on 16 vCPUs (AMD EPYC).", "Together these used 21 vCPU-minutes."]}}